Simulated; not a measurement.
{"formula": "CaLaPt8B2", "space_group": "P6/mmm", "property": "relaxed structure and formation energy", "method": {"name": "r²SCAN", "program": "our DFT code", "known_error": "On alloys and other crystals with few anions or none in our tests, it missed measured formation enthalpies by 0.05 eV per atom and volumes by 1.5% on average. Its competing phases and elements may have used any of our builds. Put on one zero, their energies agreed within 0.13 meV per atom in nine of ten, but about one magnetic run in fifty ended in another state."}, "notes": ["A learned potential took the relaxation's first steps, and DFT finished it. No distortion of lower symmetry was looked for, except any that an order of spins or orbitals brings, so the crystal may be unstable against one.", "The values with spin–orbit coupling rest on a further run, with no atom moved. All the others leave it out. In our tests on six compounds, our DFT code and VASP differed by 0.01 eV per atom on average in the coupling's effect on the formation energy.", "The hull is built from a list of measured and predicted phases of these elements, in the same method. Most of those were relaxed by a learned potential and then loosely by DFT, which in a few left the potential's cell as it was.", "In our tests the cohesive energies of 22 transition metals missed by 0.4 eV per atom on average, and a compound carries its elements' errors in proportion.", "The states at the Fermi level are averaged over about 0.1 eV.", "A label such as Pt1 counts that element's sites, in the structure's order.", "Our list of phases has no other structure of this formula, so none was compared."], "values": {"formation_energy_eV_per_atom": -0.851, "energy_above_hull_meV_per_atom": 0, "cohesive_energy_eV_per_atom": 6.17, "band_gap_eV": 0.0, "states_at_fermi_level_per_eV_per_atom": 0.3, "unenhanced_sommerfeld_coefficient_mJ_per_K2_per_mol_of_atoms": 0.7, "density_g_per_cm3": 14.87, "volume_Å3_per_atom": 16.39, "magnetic_order": "none", "formation_energy_with_spin_orbit_eV_per_atom": -0.818, "band_gap_with_spin_orbit_eV": 0.0, "states_at_fermi_level_with_spin_orbit_per_eV_per_atom": 0.31, "dimensions_of_bonding": 3, "is_polar": false, "nearest_neighbours_Å": {"Pt–B": 2.18, "Pt–Pt": 2.74, "Ca–Pt": 3.12, "La–Pt": 3.16}, "neighbours": {"Ca": "12 Pt at 3.12 Å, 6 B at 3.16 Å and 2 La at 3.79 Å", "La": "18 Pt (6 at 3.16 and 12 at 3.57 Å) and 2 Ca at 3.79 Å", "Pt1": "9 Pt (6 at 2.79 and 3 at 3.16 Å) and 3 La at 3.16 Å", "Pt2": "2 B at 2.18 Å (93° apart), 7 Pt (4 at 2.74, 2 at 2.79 and 1 at 2.99 Å), 2 Ca at 3.12 Å and 2 La at 3.57 Å", "B": "6 Pt at 2.18 Å and 3 Ca at 3.16 Å"}, "lowest_mixture_of_other_formulas": [{"formula": "LaPt6B2", "space_group": "P6/mmm", "share_of_atoms": 0.75, "formation_energy_eV_per_atom": -0.76, "structure_is_from": "Alexandria"}, {"formula": "CaPt2", "space_group": "Fd-3m", "share_of_atoms": 0.25, "formation_energy_eV_per_atom": -1.024, "structure_is_from": "the Materials Project"}], "energy_above_that_mixture_meV_per_atom": -25}, "structure": {"cell": {"a": 5.473, "c": 7.582}, "sites": [["Ca", "1a", 0, 0, 0], ["La", "1b", 0, 0, 0.5], ["Pt", "2d", "1/3", "2/3", 0.5], ["Pt", "6i", 0.5, 0, 0.1972], ["B", "2c", "1/3", "2/3", 0]], "relaxed_in": "r²SCAN", "before_relaxation": {"source": "a calculated one, made by putting other elements into a structure from the Materials Project or the Crystallography Open Database and relaxing it with the learned potential PET-OMat", "space_group": "P6/mmm", "cell": {"a": 5.514, "c": 7.599}, "sites": [["Ca", "1a", 0, 0, 0], ["La", "1b", 0, 0, 0.5], ["Pt", "2d", "1/3", "2/3", 0.5], ["Pt", "6i", 0.5, 0, 0.1972], ["B", "2c", "1/3", "2/3", 0]]}}, "notes_on_the_results": {"notes": ["The formation energy is relative to fcc Ca, double hcp La, fcc Pt and α-rhombohedral B.", "The relaxed crystal is itself among the listed phases, one from OQMD.", "No lower state came from starting with parallel spins."]}, "run_times": {"relaxation_and_ground_state": ["The learned potential PET-MAD, first guess at the structure, which DFT may not use (12 atoms): 11 s on 4 vCPUs (Intel Xeon).", "Our DFT code, r²SCAN single point, 5 runs (12 atoms): from 12 s (75 k-points, spin-polarised) to 24 s (567 k-points) on 4 vCPUs (AMD EPYC), summing to 87 s.", "Our DFT code, r²SCAN relaxation, 2 runs (12 atoms): 11 s (245 k-points, 5 steps) and 11 s (567 k-points, 4 steps) on 16 vCPUs (AMD EPYC).", "Our DFT code, r²SCAN single point with band energies (12 atoms, 294 k-points, bands at 109 k-points): 13 s on 16 vCPUs (AMD EPYC).", "Our DFT code, r²SCAN single point with density of states (12 atoms, 108 k-points, 864-point k-mesh for the density of states): 21 s on 4 vCPUs (AMD EPYC).", "Our DFT code, r²SCAN+SOC single point with density of states (12 atoms, 108 k-points, 864-point k-mesh for the density of states): 25 s on 16 vCPUs (AMD EPYC).", "Together these used 24 vCPU-minutes."]}}